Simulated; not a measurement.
{"formula": "Hf2Cu", "space_group": "I4/mmm", "property": "formation and cohesive energy", "units": {"formation energy": "eV per atom", "cohesive energy": "eV per atom"}, "notes": ["The measured volume is a single paper's, mostly at room temperature, and other papers' can differ from it by 1 or 2%.", "These energies are for 0 K, without zero-point motion, and without spin–orbit coupling unless their method names it.", "The starting structure is a measured one from the Crystallography Open Database, with 3 atoms in the primitive cell.", "A method without structure_from relaxed the crystal itself. Its time sums all of its runs on this crystal, with any search of magnetic orders. A method with structure_from starts from that ground state, whose runs its time leaves out, and so does one with relaxed_again_from, which then relaxes the crystal by its own method. Runs on elements and free atoms, which many crystals share, are mostly left out too. Machines differ, so like runs' times can differ severalfold. K-points are counted before symmetry."], "notes_on_several_methods": [{"methods": ["r²SCAN in our DFT code", "r²SCAN in VASP 6.6.1", "r²SCAN+rVV10", "r²SCAN+rVV10, corrected for spin–orbit coupling", "r²SCAN, corrected for spin–orbit coupling"], "note": "In tests, the formation energies of hafnium's oxides and nitrides differed by up to 0.07 eV per atom between programs that used the same functional."}], "calculated": {"learned potentials": [{"method": "MACE-MPA-0 (a learned potential that was trained on PBE), at its own relaxed structure and not DFT's", "program": "UPET 0.3.1; MACE 0.3.16; ASE 3.30", "values": {"formation energy": -0.164}, "vCPU_hours": 0.29, "longest_run": "The learned potentials MACE-MPA-0, PET-MAD, PET-OMat and PET-OMATPES, relaxation in each (8 atoms): 33 s on 4 vCPUs (Intel Xeon)", "time_is_shared_with": ["PET-MAD", "PET-OMATPES", "PET-OMat"]}, {"method": "PET-MAD (a learned potential that was trained on r²SCAN), at its own relaxed structure and not DFT's", "program": "UPET 0.3.1; MACE 0.3.16; ASE 3.30", "values": {"formation energy": -0.148}, "vCPU_hours": 0.29, "longest_run": "The learned potentials MACE-MPA-0, PET-MAD, PET-OMat and PET-OMATPES, relaxation in each (8 atoms): 33 s on 4 vCPUs (Intel Xeon)", "time_is_shared_with": ["PET-OMATPES", "PET-OMat", "MACE-MPA-0"]}, {"method": "PET-OMat (a learned potential that was trained on PBE), at its own relaxed structure and not DFT's", "program": "UPET 0.3.1; MACE 0.3.16; ASE 3.30", "values": {"formation energy": -0.163}, "vCPU_hours": 0.29, "longest_run": "The learned potentials MACE-MPA-0, PET-MAD, PET-OMat and PET-OMATPES, relaxation in each (8 atoms): 33 s on 4 vCPUs (Intel Xeon)", "time_is_shared_with": ["PET-MAD", "PET-OMATPES", "MACE-MPA-0"]}, {"method": "PET-OMATPES (a learned potential that was trained on r²SCAN), at its own relaxed structure and not DFT's", "program": "UPET 0.3.1; MACE 0.3.16; ASE 3.30", "values": {"formation energy": -0.15}, "vCPU_hours": 0.29, "longest_run": "The learned potentials MACE-MPA-0, PET-MAD, PET-OMat and PET-OMATPES, relaxation in each (8 atoms): 33 s on 4 vCPUs (Intel Xeon)", "time_is_shared_with": ["PET-MAD", "PET-OMat", "MACE-MPA-0"]}], "the local density approximation": [{"method": "LDA", "program": "our DFT code", "notes": ["Its PAW files were made for PBE, and in tests two programs' LDA formation energies typically differed by 0.01 eV per atom, and by 0.02 in oxides."], "values": {"formation energy": -0.158}, "volume_above_measured_percent": -6.4, "vCPU_hours": 0.09, "longest_run": "Our DFT code, LDA relaxation (3 atoms, 3,969 k-points, 5 steps): 51 s on 4 vCPUs (Intel Xeon)"}], "GGAs": [{"method": "AM05", "program": "VASP 6.6.1", "values": {"formation energy": -0.152}, "volume_above_measured_percent": -3.2}, {"method": "BLYP", "program": "our DFT code", "values": {"formation energy": -0.182}, "volume_above_measured_percent": 4.7, "vCPU_hours": 0.092, "longest_run": "Our DFT code, BLYP relaxation (3 atoms, 3,888 k-points, 4 steps): 31 s on 4 vCPUs (AMD EPYC)"}, {"method": "PBE", "program": "VASP 6.6.1", "values": {"formation energy": -0.163}, "volume_above_measured_percent": 1.0}, {"method": "PBE", "program": "our DFT code", "values": {"formation energy": -0.16}, "volume_above_measured_percent": 1.2, "vCPU_hours": 0.14, "longest_run": "Our DFT code, PBE relaxation (3 atoms, 3,888 k-points, 5 steps): 55 s on 4 vCPUs (Intel Xeon)"}, {"method": "PBEsol", "program": "our DFT code", "values": {"formation energy": -0.157}, "volume_above_measured_percent": -3.1, "vCPU_hours": 0.087, "longest_run": "Our DFT code, PBEsol relaxation (3 atoms, 3,888 k-points, 5 steps): 32 s on 4 vCPUs (AMD EPYC)"}, {"method": "PBEsol", "program": "VASP 6.6.1", "values": {"formation energy": -0.16}, "volume_above_measured_percent": -3.2}, {"method": "revPBE", "program": "our DFT code", "values": {"formation energy": -0.158}, "volume_above_measured_percent": 3.2, "vCPU_hours": 0.1, "longest_run": "Our DFT code, revPBE relaxation (3 atoms, 3,888 k-points, 5 steps): 30 s on 4 vCPUs (AMD EPYC)"}, {"method": "RPBE", "program": "our DFT code", "values": {"formation energy": -0.158}, "volume_above_measured_percent": 4.0, "vCPU_hours": 0.13, "longest_run": "Our DFT code, RPBE relaxation (3 atoms, 3,888 k-points, 6 steps): 62 s on 4 vCPUs (Intel Xeon)"}], "GGAs with dispersion forces": [{"method": "BEEF-vdW", "program": "VASP 6.6.1", "values": {"formation energy": -0.161}, "volume_above_measured_percent": 1.6}, {"method": "optB86b-vdW", "program": "VASP 6.6.1", "values": {"formation energy": -0.17}, "volume_above_measured_percent": -1.7}, {"method": "optB88-vdW", "program": "VASP 6.6.1", "values": {"formation energy": -0.178}, "volume_above_measured_percent": -0.4}, {"method": "PBE+D3", "program": "our DFT code", "values": {"formation energy": -0.144}, "volume_above_measured_percent": -2.3, "vCPU_hours": 0.081, "longest_run": "Our DFT code, PBE+D3 relaxation (3 atoms, 3,888 k-points, 5 steps): 31 s on 4 vCPUs (AMD EPYC)"}, {"method": "rev-vdW-DF2", "program": "VASP 6.6.1", "values": {"formation energy": -0.172}, "volume_above_measured_percent": -1.4}, {"method": "revPBE+D3", "program": "our DFT code", "values": {"formation energy": -0.12}, "volume_above_measured_percent": -3.2, "vCPU_hours": 0.11, "longest_run": "Our DFT code, revPBE+D3 relaxation (3 atoms, 3,888 k-points, 5 steps): 50 s on 4 vCPUs (AMD EPYC)"}, {"method": "rVV10", "program": "VASP 6.6.1", "values": {"formation energy": -0.169}, "volume_above_measured_percent": 2.0}, {"method": "vdW-DF-cx", "program": "VASP 6.6.1", "values": {"formation energy": -0.167}, "volume_above_measured_percent": -2.9}, {"method": "vdW-DF2", "program": "VASP 6.6.1", "values": {"formation energy": -0.181}, "volume_above_measured_percent": 6.6}, {"method": "vdW-DF3-opt2", "program": "VASP 6.6.1", "values": {"formation energy": -0.173}, "volume_above_measured_percent": -1.8}, {"method": "BEEF-vdW, with its ensemble's spread", "program": "VASP 6.6.1", "relaxed_again_from": "r²SCAN", "uncertainty_of_the_calculation": {"formation energy": 0.02}, "values": {"formation energy": -0.161}}], "meta-GGAs": [{"method": "LAK", "program": "VASP 6.6.1", "values": {"formation energy": -0.133}, "volume_above_measured_percent": 4.3}, {"method": "MS2", "program": "VASP 6.6.1", "values": {"formation energy": -0.162}, "volume_above_measured_percent": -3.3}, {"method": "OFR2", "program": "VASP 6.6.1", "notes": ["In our tests this functional took one or more elements, which it isn't run on, to energies that seem too low by over 0.1 eV per atom. A compound could do the same."], "values": {"formation energy": -0.148}, "volume_above_measured_percent": -2.6}, {"method": "revTPSS", "program": "VASP 6.6.1", "notes": ["In our tests this functional took one or more elements, which it isn't run on, to energies that seem too low by over 0.1 eV per atom. A compound could do the same."], "values": {"formation energy": -0.15}, "volume_above_measured_percent": -3.0}, {"method": "r²SCAN", "program": "our DFT code", "values": {"formation energy": -0.153, "cohesive energy": 5.69}, "volume_above_measured_percent": -0.6, "vCPU_hours": 0.18, "longest_run": "Our DFT code, r²SCAN relaxation (3 atoms, 3,888 k-points, 5 steps): 20 s on 16 vCPUs (AMD EPYC)"}, {"method": "r²SCAN", "program": "VASP 6.6.1", "values": {"formation energy": -0.157, "cohesive energy": 5.74}, "volume_above_measured_percent": -1.1}, {"method": "r²SCAN", "program": "ABINIT 10.8.3", "values": {"formation energy": -0.162}, "volume_above_measured_percent": -0.8}, {"method": "r²SCAN+D3", "program": "our DFT code", "values": {"formation energy": -0.146}, "volume_above_measured_percent": -2.2, "vCPU_hours": 0.22, "longest_run": "Our DFT code, r²SCAN+D3 relaxation (3 atoms, 800 k-points, 6 steps): 33 s on 4 vCPUs (AMD EPYC)"}, {"method": "r²SCAN+D4", "program": "our DFT code", "values": {"formation energy": -0.132}, "volume_above_measured_percent": -1.2, "vCPU_hours": 0.16, "longest_run": "Our DFT code, r²SCAN+D4 relaxation (3 atoms, 800 k-points, 6 steps): 21 s on 4 vCPUs (AMD EPYC)"}, {"method": "r²SCAN+rVV10", "program": "our DFT code", "values": {"formation energy": -0.154, "cohesive energy": 5.99}, "volume_above_measured_percent": -1.8, "vCPU_hours": 0.19, "longest_run": "Our DFT code, r²SCAN+rVV10 relaxation (3 atoms, 3,888 k-points, 6 steps): 88 s on 4 vCPUs (AMD EPYC)"}, {"method": "r²SCAN-L", "program": "VASP 6.6.1", "notes": ["In our tests this functional took one or more elements, which it isn't run on, to energies that seem too low by over 0.1 eV per atom. A compound could do the same."], "values": {"formation energy": -0.143}, "volume_above_measured_percent": 0.2}, {"method": "SCAN", "program": "VASP 6.6.1", "values": {"formation energy": -0.182}, "volume_above_measured_percent": -3.5}, {"method": "r²SCAN+rVV10, corrected for spin–orbit coupling", "program": "our DFT code", "structure_from": "r²SCAN+rVV10", "spin_orbit_shift_from": {"formation energy": "r²SCAN+rVV10+SOC in our DFT code", "cohesive energy": "r²SCAN+rVV10+SOC in our DFT code"}, "values": {"formation energy": -0.159, "cohesive energy": 5.77}, "vCPU_hours": 0.18, "longest_run": "Our DFT code, r²SCAN+rVV10+SOC single point with density of states (3 atoms, 3,087 k-points): 41 s on 16 vCPUs (AMD EPYC)"}, {"method": "r²SCAN, corrected for spin–orbit coupling", "program": "our DFT code", "structure_from": "r²SCAN", "spin_orbit_shift_from": {"formation energy": "r²SCAN+SOC in our DFT code", "cohesive energy": "r²SCAN+SOC in our DFT code"}, "values": {"formation energy": -0.158, "cohesive energy": 5.47}, "vCPU_hours": 0.24, "longest_run": "Our DFT code, r²SCAN+SOC single point with density of states (3 atoms, 3,087 k-points): 54 s on 16 vCPUs (Intel Xeon)"}], "hybrid functionals": [{"method": "B3LYP", "program": "our DFT code", "values": {"formation energy": -0.163}, "volume_above_measured_percent": 4.2, "vCPU_hours": 65, "longest_run": "Our DFT code, B3LYP relaxation (3 atoms, 512 k-points, 6 steps): 4.0 h on 16 vCPUs (AMD EPYC)"}, {"method": "HSE06", "program": "our DFT code", "values": {"formation energy": -0.137}, "volume_above_measured_percent": 1.9, "vCPU_hours": 56, "longest_run": "Our DFT code, HSE06 relaxation (3 atoms, 512 k-points, 6 steps): 3.5 h on 16 vCPUs (AMD EPYC)"}, {"method": "HSE06+D3", "program": "our DFT code", "values": {"formation energy": -0.132}, "volume_above_measured_percent": -3.3, "vCPU_hours": 65, "longest_run": "Our DFT code, HSE06+D3 relaxation (3 atoms, 512 k-points, 6 steps): 4.0 h on 16 vCPUs (AMD EPYC)"}, {"method": "HSEsol", "program": "our DFT code", "values": {"formation energy": -0.139}, "volume_above_measured_percent": -1.2, "vCPU_hours": 46, "longest_run": "Our DFT code, HSEsol relaxation (3 atoms, 512 k-points, 6 steps): 2.9 h on 16 vCPUs (AMD EPYC)"}, {"method": "PBE0", "program": "our DFT code", "values": {"formation energy": -0.139}, "volume_above_measured_percent": 1.9, "vCPU_hours": 63, "longest_run": "Our DFT code, PBE0 relaxation (3 atoms, 512 k-points, 5 steps): 3.9 h on 16 vCPUs (AMD EPYC)"}, {"method": "r²SCAN0", "program": "our DFT code", "values": {"formation energy": -0.14}, "volume_above_measured_percent": 0.9, "vCPU_hours": 94, "longest_run": "Our DFT code, r²SCAN0 relaxation (3 atoms, 512 k-points, 5 steps): 5.9 h on 16 vCPUs (Intel Xeon)"}, {"method": "r²SCANh", "program": "our DFT code", "values": {"formation energy": -0.149}, "volume_above_measured_percent": 0.0, "vCPU_hours": 50, "longest_run": "Our DFT code, r²SCANh relaxation (3 atoms, 512 k-points, 5 steps): 3.1 h on 16 vCPUs (AMD EPYC)"}, {"method": "HSE06, corrected for spin–orbit coupling", "program": "our DFT code", "structure_from": "HSE06", "spin_orbit_shift_from": {"formation energy": "r²SCAN+SOC in our DFT code"}, "values": {"formation energy": -0.14}, "vCPU_hours": 0.32, "longest_run": "Our DFT code, r²SCAN+SOC single point with density of states (3 atoms, 3,087 k-points): 71 s on 16 vCPUs (Intel Xeon)"}], "the RPA": [{"method": "RPA", "program": "VASP 6.6.1", "structure_from": "r²SCAN", "uncertainty_of_the_calculation": {"formation energy": 0.03, "cohesive energy": 0.18}, "notes": ["The RPA's orbitals, r²SCAN's and not PBEsol's, were chosen here partly because they matched measured energies and volumes slightly better, in tests that may have included this crystal."], "values": {"formation energy": -0.14, "cohesive energy": 5.45}}]}, "without_a_value": [{"methods": ["AFQMC on cohesion, on r²SCAN in our DFT code"], "why": "Our set-up doesn't run it: AFQMC isn't set up for Hf, for want of an atomic dataset with which its Hartree–Fock and RPA parts are known to be sound."}, {"methods": ["diffusion Monte Carlo on cohesion, on r²SCAN in our DFT code"], "why": "Our set-up doesn't run it: This tool has no energy for a free atom of Hf."}]}